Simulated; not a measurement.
{"formula": "Cs2NaLaCl6", "space_group": "C2/m", "property": "spin–orbit splittings at the band edges", "method": {"name": "r²SCAN with spin–orbit coupling", "program": "dft", "known_error": "In our tests on 11 semiconductors with no atom heavier than tellurium, r²SCAN's split-off energies were typically 5% under the measured ones (in Carrier and Wei, arXiv:cond-mat/0403409), while its gaps are usually too narrow, and its spin splittings have had only one test against measurement (Sakano et al., arXiv:1205.3005)."}, "notes": ["The bands, and so the gap, were made self-consistent with spin–orbit coupling, with no atom moved.", "The crystal has an inversion, which with time reversal keeps every level twofold, so no band's spins are split.", "The remaining notes are on the crystal's structure and ground state.", "The gap of a halide in r²SCAN+rVV10 is typically 25 to 35% too narrow, by our tests."], "structure": {"cell": {"a": 13.335, "b": 7.65, "c": 7.784, "beta": 125.64}, "sites": [["Cs", "4i", 0.2517, 0, 0.7534], ["Na", "2a", 0, 0, 0], ["La", "2d", 0, 0.5, 0.5], ["Cl", "4i", 0.2476, 0, 0.2964], ["Cl", "8j", 0.0252, 0.2472, 0.7764]], "relaxed_in": "r²SCAN+rVV10", "starting_structure": "a calculated one from the Alexandria database"}, "values": {"r²SCAN_gap_without_the_coupling_eV": 5.37, "r²SCAN_gap_with_the_coupling_eV": 5.31, "valence_top_at": "Γ", "conduction_bottom_at": "Γ", "valence_spin_splitting_meV": 0, "valence_spin_splitting_coefficient_α_eV_Å": 0, "conduction_spin_splitting_meV": 0, "conduction_spin_splitting_coefficient_α_eV_Å": 0}, "ground_state": {"method": "r²SCAN+rVV10", "program": "dft", "energy_above_hull_meV_per_atom": 16, "magnetic_order": "none"}, "notes_on_the_results": {"notes": ["Without the coupling, neither edge is a threefold level that lies clear of the other bands, so no split-off energy is given."]}, "run_times": {"this_property": ["r²SCAN single point, 2 runs (10 atoms): 11 s (3×3×3 k-mesh) and 26 s (5×5×5 k-mesh) on 4 vCPUs (Intel Xeon).", "r²SCAN single point with band energies (10 atoms, 3×3×3 k-mesh, bands at 85 k-points): 9 s on 16 vCPUs (Intel Xeon).", "r²SCAN single point with band energies (10 atoms, 3×3×3 k-mesh, bands at 44 k-points): 26 s on 4 vCPUs (Intel Xeon).", "r²SCAN+SOC single point with band energies (10 atoms, 3×3×3 k-mesh, with a search for the band edges over many further k-points): 12 s on 16 vCPUs (Intel Xeon).", "Together these used 9.8 vCPU-minutes."]}}